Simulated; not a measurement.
{"formula": "BiBO3", "space_group": "Pna2_1", "property": "band gap", "method": {"name": "HSE06, without phonons or spin–orbit coupling, but for the values that name the coupling", "program": "dft", "known_error": "In our tests on 56 compounds of Tl, Pb or Bi, HSE06 without spin–orbit coupling missed the measured gap by 0.5 eV on average, and was usually too wide."}, "notes": ["HSE06's band edges were sought on its k-mesh, at points where the ground state's bands lie at or near their edges, and where its own levels pointed to a narrower gap. So a place that symmetry doesn't fix is usually taken from those bands, and is only rough.", "The change that spin–orbit coupling makes to the gap is from HSE06 made self-consistent with it.", "In our tests on 16 gaps under 4 eV, HSE06 with the coupling was 0.2 eV narrower than measured on average, and it can be 1 eV narrower in an ionic crystal.", "Coordinates of k are in the reciprocal axes of the conventional cell."], "caution": "The crystal's structure or ground state is in some doubt; see the notes after the results.", "values": {"band_gap_eV": 4.82, "gap_type": "indirect", "valence_top_at": "near k = (0.4, 0, 0)", "conduction_bottom_at": "Γ", "least_direct_gap_eV": 4.88, "least_direct_gap_at": "near k = (0, 0.12, 0)", "band_gap_with_spin_orbit_eV": 3.81, "least_direct_gap_with_spin_orbit_eV": 3.85}, "structure": {"cell": {"a": 6.281, "b": 5.394, "c": 7.496}, "sites": [["Bi", "4a", 0.1557, 0.0612, 0], ["B", "4a", 0.1199, 0.5655, 0.1742], ["O", "4a", 0.0196, 0.414, 0.5362], ["O", "4a", 0.1507, 0.7607, 0.2919], ["O", "4a", 0.2529, 0.3624, 0.1916]], "relaxed_in": "r²SCAN", "starting_structure": "a calculated one from the Alexandria database"}, "ground_state": {"method": "r²SCAN", "program": "dft", "energy_above_hull_meV_per_atom": 45, "band_gap_eV": 4.08, "band_gap_with_spin_orbit_eV": 3.08, "magnetic_order": "none"}, "notes_on_the_results": {"notes": ["The remaining notes are on the crystal's structure and ground state.", "Another structure of this formula, a measured one (COD 7209481) in space group P2_1/c, lies 45 meV per atom below the crystal."]}, "run_times": {"this_property": ["HSE06 single point with band energies, 2 runs (20 atoms): 17 s (3×3×3 k-mesh, bands at 4 k-points) and 18 s (24 k-points, bands at 7 k-points) on 16 vCPUs (AMD EPYC).", "HSE06+SOC single point with band energies (20 atoms, 3×3×3 k-mesh, bands at 4 k-points): 1.9 min on 32 vCPUs (AMD EPYC).", "Together these used 71 vCPU-minutes."]}}